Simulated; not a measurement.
{"formula": "Ti8Bi", "space_group": "I4/mmm", "property": "orbital make-up of the electronic states", "method": {"name": "r²SCAN, with Löwdin's projections of the states", "program": "our DFT code", "known_error": "In our tests on 61 crystals, our DFT code and VASP agreed within 0.05 eV on a centre and 1 point on a share nine times in ten, but another choice of orbitals often changes a share by 10 to 60% of itself, and typically moves a centre by 0.1 eV, or by 0.3 for an early metal's d and 0.7 for a metal's p."}, "notes": ["Our DFT code projects the states on free atoms' orbitals, made orthogonal by Löwdin's method, and our own script averages over energy, so counts and shares are approximate.", "A shell's centre is the mean energy of the middle 80% of its filled states, over all its element's atoms, and its marks are the means around their 10% and 90% points. Its count includes its share of the bonds, so a formally empty shell has one too.", "Energies are from the Fermi level, and states are counted down to −17 eV. A shell may have gaps between its marks, so its centre is a mean and needn't be a level. Weight in a distant band can pull a mark far out, and the centre too.", "Densities of states are of both spins, and are converged to about 5%, except beside narrow peaks and in dips. Those at the Fermi level are averaged over about 0.1 eV, so beside a steep edge they take in its tail.", "The rest of the states lies in shells that aren't named, such as most elements' outer s, or in no orbital, as between the atoms. Most metals' empty p shells aren't projected on, so their neighbours' counts and shares take in part of that weight.", "These states are calculated without spin–orbit coupling, which would split Bi 6p."], "structure": {"cell": {"a": 9.209, "c": 3.829}, "sites": [["Ti", "8h", 0.3248, 0.3248, 0], ["Ti", "8i", 0.342, 0, 0], ["Bi", "2a", 0, 0, 0]], "relaxed_in": "r²SCAN", "starting_structure": "a calculated one from the Alexandria database"}, "values": {"filled_shells": {"Ti 3d": {"electrons_per_atom": 2.9, "centre_eV": -1.15, "lower_mark_eV": -2.6, "upper_mark_eV": -0.2}, "Bi 6s": {"electrons_per_atom": 1.7, "centre_eV": -11.97, "lower_mark_eV": -12.4, "upper_mark_eV": -8.7}, "Bi 6p": {"electrons_per_atom": 3.9, "centre_eV": -3.76, "lower_mark_eV": -5.3, "upper_mark_eV": -1.4}}, "states_at_the_fermi_level_per_eV_per_atom": 1.02, "mean_states_per_eV_per_atom_in_ranges_from_the_fermi_level": {"−1.5 to 0 eV": 1.36, "−0.3 to 0 eV": 1.4, "0 to 0.3 eV": 0.96, "0 to 1.5 eV": 1.22}, "shares_at_the_fermi_level_percent": {"Ti 3d": 86, "Bi 6p": 3, "Bi 6s": 1, "the rest": 11}, "states_at_the_fermi_level_per_eV_per_atom_of_its_element": {"Ti 3d": 0.99, "Bi 6s": 0.048, "Bi 6p": 0.26}}, "ground_state": {"method": "r²SCAN", "program": "our DFT code", "energy_above_hull_meV_per_atom": 28, "magnetic_order": "none"}, "notes_on_the_results": {"notes": ["Within 1.5 eV of the Fermi level the density of states, per eV and atom and averaged over about 0.1 eV, is highest (1.63) at −0.75 eV. Within 1.5 eV of the Fermi level it is lowest (0.82) at the lower end of that range."]}, "run_times": {"this_property": ["Our DFT code, r²SCAN single point with density of states (9 atoms, 10×10×10 k-mesh, 19×19×19 k-mesh for the density of states): 33 s on 16 vCPUs (AMD EPYC)."]}}